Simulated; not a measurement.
{"material": "amorphous Ti₈₂Al₁₈ oxide", "nominal_atomic_percent": {"Al": 6.19, "O": 65.64, "Ti": 28.18}, "how_its_cells_were_made": "The learned potential PET-MAD-S 1.6 cooled 6 melts of about 99 atoms (starting temperature 2800 to 3200 K) at 62 to 210 K/ps, with its pressure corrected to DFT's, to 45% of their starting temperature, and then to 300 K in a few ps. VASP, in r²SCAN+rVV10 without spin, then relaxed each glass's atoms and volume at 0 K. Springs kept the hot anions from pairing. So fast a quench leaves more disorder than a real glass has, and the composition may really crystallise or unmix.", "cell": "Number 6 of 6. One cell's values scatter about the glass's.", "atoms_in_the_cell": {"Al": 6, "O": 65, "Ti": 28}, "structure": {"method": "A learned potential's quench, last relaxed in r²SCAN+rVV10 by our DFT code.", "cubic_cell_side_angstrom": 10.335, "positions_angstrom": {"Al": [[2.28, 7.9, 3.95], [7.85, 8.87, 0.45], [2.91, 2.17, 4.07], [5.13, 9.02, 8.46], [4.1, 4.81, 4.02], [9.31, 4.95, 7.25]], "O": [[7.58, 1.78, 3.61], [4.95, 0.72, 1.25], [7.79, 9.55, 4.5], [3.83, 8.65, 3.33], [8.17, 3.53, 7.18], [7.66, 7.27, 9.96], [5.79, 2.39, 6.3], [10.16, 0.85, 8.65], [5.9, 7.44, 7.95], [8.18, 1.08, 6.57], [1.49, 9.56, 3.84], [5.65, 9.61, 6.66], [5.07, 5.36, 2.65], [2.88, 6.2, 3.99], [0.63, 4.52, 0.2], [6.0, 7.82, 4.73], [2.59, 3.87, 4.54], [0.93, 8.71, 7.6], [0.17, 3.64, 7.99], [10.12, 9.84, 5.65], [2.26, 0.57, 7.23], [6.98, 4.87, 0.4], [9.95, 4.85, 5.51], [8.76, 8.57, 2.13], [2.4, 2.57, 9.96], [7.47, 5.87, 6.92], [2.63, 1.57, 2.43], [2.94, 5.34, 8.93], [3.68, 8.51, 0.67], [7.64, 6.18, 2.79], [9.41, 8.83, 9.72], [3.55, 0.68, 4.95], [8.86, 2.81, 10.07], [6.73, 2.37, 1.3], [3.09, 3.11, 7.6], [6.27, 8.12, 1.88], [2.32, 0.18, 9.76], [1.23, 1.76, 4.87], [5.12, 6.41, 10.22], [8.68, 5.29, 9.02], [5.6, 0.03, 3.52], [0.41, 5.28, 3.2], [1.21, 7.24, 9.99], [9.65, 0.6, 3.12], [0.69, 9.99, 0.96], [7.95, 0.34, 0.86], [3.13, 8.51, 5.69], [6.31, 9.43, 9.84], [4.88, 4.9, 5.67], [4.63, 2.9, 3.6], [0.14, 2.13, 1.41], [2.77, 5.83, 1.21], [8.26, 8.53, 7.07], [3.53, 8.1, 8.37], [10.1, 6.58, 7.59], [0.98, 7.29, 5.24], [9.52, 6.25, 0.92], [8.77, 3.83, 2.32], [5.58, 4.6, 8.12], [7.12, 1.67, 8.75], [1.15, 7.66, 2.46], [8.64, 7.13, 4.85], [2.46, 5.77, 6.58], [7.44, 4.3, 4.69], [4.83, 0.61, 8.62]], "Ti": [[5.83, 1.78, 2.83], [8.82, 4.48, 0.52], [4.75, 9.26, 1.85], [4.65, 9.52, 4.86], [3.24, 6.88, 10.18], [6.9, 7.6, 6.39], [7.53, 7.93, 3.5], [0.99, 6.06, 1.56], [6.37, 0.98, 0.0], [8.71, 1.85, 1.93], [1.69, 1.38, 0.99], [9.84, 8.06, 6.25], [6.74, 5.96, 8.99], [1.4, 5.3, 4.87], [9.0, 2.26, 8.33], [2.35, 7.59, 7.05], [8.71, 0.62, 4.78], [6.11, 6.11, 1.51], [0.16, 9.3, 2.49], [6.44, 1.01, 7.14], [1.6, 0.22, 5.48], [6.58, 4.14, 6.27], [0.68, 9.73, 9.22], [1.6, 4.01, 9.14], [3.12, 1.35, 8.5], [3.89, 4.67, 7.36], [8.82, 5.1, 3.85], [9.7, 6.98, 9.49]]}}, "density": {"method": "The volume that VASP's r²SCAN+rVV10 gave after the learned potential's quench.", "known_error": "It was 4% from the measured density (root mean square) in 45 oxide glasses and dense films.", "g_per_cm3": 3.82}, "thermal_conductivity": {"method": "Calculated by the harmonic theory of Allen and Feldman, in r²SCAN+rVV10 without spin, by our plane-wave PAW DFT code. That relaxed the cell's atoms again at its volume, to 0.003 eV/Å, and found its force constants by perturbation theory, at 500 eV and Γ. They were interpolated to 4×4×4 wavevectors, with the long-ranged forces of the Born charges. A mode's diffusivity sums its couplings to the others by the heat flux, and we gave that sum's delta function a Gaussian's standard deviation of 1.3 meV, which is four spacings of the lower half of the modes. The modes have Bose–Einstein statistics, and the structure is frozen at every temperature. Anharmonicity, the long free paths of sound waves, any electrons' heat and a film's interfaces are left out.", "known_error": "It usually reads low, and it failed its check on films. For about 55 bulk oxide glasses at room temperature, it gave a median 0.8 of the measured value, and 0.65 to 1.1 for eight in ten. About a quarter of those were measured as diffusivities, which we multiplied by our own heat capacities. For 19 oxide and nitride films the median was 0.8 too, but that range was 0.5 to 1.6, and it predicted the changes between one laboratory's films no better than assuming none. In–Zn and In–Ga–Zn oxides read 0.45 to 0.75, and no oxide of Hf or Zr could be checked. Other temperatures are nearly unchecked, and the cold values can be much lower still, as Si₃N₄'s was at 100 K.", "at_300_k_w_per_m_k": 1.25, "along_x_y_and_z_at_300_k_w_per_m_k": [1.29, 1.16, 1.3], "by_temperature_w_per_m_k": {"100 K": 0.523, "150 K": 0.798, "200 K": 1.0, "250 K": 1.14, "300 K": 1.25, "400 K": 1.38, "500 K": 1.45, "600 K": 1.5}}, "dielectric_response": {"method": "Perturbation theory in r²SCAN+rVV10 by our DFT code, on a shifted 2×2×2 mesh, with the ions' part from the harmonic modes at Γ. One soft mode can dominate that part in a cell.", "known_error": "These weren't themselves checked against measurements. In 356 oxide cells both constants were a median 2% above those of a method in VASP, whose static constant erred by about 25% against measured oxides. That one was 1.6 to 1.8 times too high for five of nine films with much La or Zr, and only 0.4 to 0.6 of the four highest measured constants, those of Nb₂O₅, SrTa₂O₆, LaLuO₃ and a bismuth borate.", "electronic_dielectric_constant": 5.12, "static_dielectric_constant": 28.8, "mean_born_charges_e": {"Al": 3.42, "O": -2.5, "Ti": 5.08}}, "notes_on_the_results": {"remarks": ["1 of the 6 melts showed Bragg peaks at first, and ended amorphous only when cooled again, faster."]}, "run_times": ["r²SCAN+rVV10 relaxation, perturbation theory with a field and Allen–Feldman sums in our DFT code (99 atoms): 451 s on 16 vCPUs (AMD EPYC)."]}